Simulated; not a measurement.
{"formula": "TaMn2Co3", "space_group": "Cmmm", "property": "magnetic ground state among collinear orders", "method": {"name": "r²SCAN", "program": "dft", "known_error": "On metals of V to Ni other than oxides and halides in our tests, it told rightly whether a magnet has a net moment or is an antiferromagnet in 82 of 96, made strong magnets' net moments 14% too large on average, and gave moments to 13 of 22 that have no magnetic order. Its competing phases and elements may have used any of our builds. Put on one zero, their energies agreed within 0.13 meV per atom in nine of ten, but about one magnetic run in fifty ended in another state."}, "notes": ["The moments are spins alone, and a site's is that within a sphere whose radius is about 0.4 of its atom's shortest bond.", "A label such as Mn1 counts that element's sites, in the structure's order.", "The values with spin–orbit coupling rest on a further run, with no atom moved and the spins started along c. All the others leave it out.", "The polarisation is averaged over about 0.1 eV.", "Moments that are too large can reverse the polarisation's sign, as they do in iron.", "r²SCAN puts the magnetic metals Cr, Fe and Co too low in energy beside many of their compounds, so one that has been made can seem unstable, most of all where that element is among its competing phases.", "In our tests r²SCAN made most magnetic metals' net moments too large, a few by over half. A weak moment can be several times too large, and even a large one may not be real.", "r²SCAN's large moments on Mn made several metals' volumes over 5% too large in our tests."], "caution": "Some of these results are doubtful; see the notes after them.", "values": {"magnetic_order": "ferromagnetic", "kind_of_order_is_decided_in_this_method": true, "net_moment_μB_per_formula_unit": 10.04, "magnetisation_T": 1.53, "site_moments_μB": {"Ta": -0.26, "Mn1": 3.37, "Mn2": 3.5, "Mn3": 3.44, "Co1": 1.36, "Co2": 1.32}, "spin_polarisation_at_fermi_level_percent": 77, "with_spin_orbit": {"sizes_of_spin_moments_μB": {"Ta": 0.26, "Mn": {"from": 3.36, "to": 3.49}, "Co": 1.33}, "net_spin_moment_μB_per_formula_unit": 10.04}, "without_it_on_the_same_k_points": {"sizes_of_spin_moments_μB": {"Ta": 0.26, "Mn": {"from": 3.36, "to": 3.49}, "Co": 1.33}, "net_spin_moment_μB_per_formula_unit": 10.03}, "list_of_orders": [{"order": "parallel spins", "energy_meV_per_magnetic_atom": 0}, {"order": "spins opposed in all of the Co2–Mn3 pairs at 2.52 Å, none of the Co1–Mn2 pairs at 2.53 Å, none of the Co1–Mn3 pairs at 2.54 Å and none of the Co2–Mn1 pairs at 2.56 Å", "energy_meV_per_magnetic_atom": 84}, {"order": "spins opposed in none of the Co2–Mn3 pairs at 2.52 Å, all of the Co1–Mn2 pairs at 2.53 Å, none of the Co1–Mn3 pairs at 2.54 Å and none of the Co2–Mn1 pairs at 2.56 Å", "energy_meV_per_magnetic_atom": 136}]}, "structure": {"cell": {"a": 4.175, "b": 12.51, "c": 5.847}, "sites": [["Ta", "4i", 0, 0.3388, 0], ["Mn", "2a", 0, 0, 0], ["Mn", "2d", 0, 0, 0.5], ["Mn", "4j", 0, 0.3323, 0.5], ["Co", "4l", 0, 0.5, 0.2562], ["Co", "8n", 0, 0.1672, 0.2517]], "relaxed_in": "r²SCAN", "starting_structure": "a calculated one from the Alexandria database"}, "ground_state": {"method": "r²SCAN", "program": "dft", "energy_above_hull_meV_per_atom": 8}, "notes_on_the_results": {"notes": ["By their coarse meshes of k-points, the list's energies can be several meV off.", "The opposed moments on Ta are too small to count in the order's name, and over 0.5 μB they would make it ferrimagnetic.", "This is the lowest state found from 33 collinear starts. The list's distances and energies, per Mn or Co atom, are from rougher runs with fewer k-points, on the structure relaxed from parallel spins. With the two compared states relaxed and with the full k-points, the best other state lies 80 meV per Mn or Co atom higher. The list leaves out further states, from +145 up."]}}